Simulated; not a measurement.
{"formula": "ZrZn2", "space_group": "P6_3/mmc", "property": "orbital make-up of the electronic states", "method": {"name": "r²SCAN, with Löwdin's projections of the states", "program": "our DFT code", "known_error": "In our tests on 61 crystals, our DFT code and VASP agreed within 0.05 eV on a centre and 1 point on a share nine times in ten, but another choice of orbitals often changes a share by 10 to 60% of itself, and typically moves a centre by 0.1 eV, or by 0.3 for an early metal's d and 0.7 for a metal's p."}, "notes": ["Our DFT code projects the states on free atoms' orbitals, made orthogonal by Löwdin's method, and our own script averages over energy, so counts and shares are approximate.", "A shell's centre is the mean energy of the middle 80% of its filled states, over all its element's atoms, and its marks are the means around their 10% and 90% points. Its count includes its share of the bonds, so a formally empty shell has one too.", "In our tests against measurement (in arXiv:1505.05245 and arXiv:2007.11150), r²SCAN put the d states of Zn and Cd 1.6 to 3.2 eV too high.", "Energies are from the Fermi level, and states are counted down to −17 eV. A shell may have gaps between its marks, so its centre is a mean and needn't be a level. Weight in a distant band can pull a mark far out, and the centre too.", "Densities of states are of both spins, and are converged to about 5%, except beside narrow peaks and in dips. Those at the Fermi level are averaged over about 0.1 eV, so beside a steep edge they take in its tail.", "The rest of the states lies in shells that aren't named, such as most elements' outer s, or in no orbital, as between the atoms. Most metals' empty p shells aren't projected on, so their neighbours' counts and shares take in part of that weight."], "values": {"filled_shells": {"Zr 4d": {"electrons_per_atom": 3.6, "centre_eV": -1.65, "lower_mark_eV": -5.4, "upper_mark_eV": -0.3}, "Zn 3d": {"electrons_per_atom": 9.9, "centre_eV": -7.16, "lower_mark_eV": -7.6, "upper_mark_eV": -6.6}}, "states_at_the_fermi_level_per_eV_per_atom": 0.26, "mean_states_per_eV_per_atom_in_ranges_from_the_fermi_level": {"−1.5 to 0 eV": 0.75, "−0.3 to 0 eV": 0.47, "0 to 0.3 eV": 0.35, "0 to 1.5 eV": 0.38}, "shares_at_the_fermi_level_percent": {"Zr 4d": 72, "Zn 3d": 3, "the rest": 25}, "states_at_the_fermi_level_per_eV_per_atom_of_its_element": {"Zr 4d": 0.56, "Zn 3d": 0.01}}, "structure": {"cell": {"a": 4.244, "c": 6.565}, "sites": [["Zr", "2b", 0, 0, 0.25], ["Zn", "4f", "1/3", "2/3", 0.0286]], "relaxed_in": "r²SCAN", "starting_structure": "a calculated one from the Alexandria database"}, "ground_state": {"method": "r²SCAN", "program": "our DFT code", "energy_above_hull_meV_per_atom": 15, "magnetic_order": "none"}, "notes_on_the_results": {"notes": ["Within 1.5 eV of the Fermi level the density of states, per eV and atom and averaged over about 0.1 eV, is highest (1.31) at −0.40 eV. It stays above half of that from −0.78 to −0.23 eV. Within 1.5 eV of the Fermi level it is lowest (0.23) at −0.05 eV.", "The remaining notes are on the crystal's structure and ground state.", "The crystal lies 15 meV per atom above another structure of this formula, a measured one (COD 1540924) in space group Fd-3m."]}, "run_times": {"this_property": ["Our DFT code, r²SCAN single point with density of states (6 atoms, 600 k-points, 3,240-point k-mesh for the density of states): 25 s on 4 vCPUs (AMD EPYC)."]}}